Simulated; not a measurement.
{"fragment": "N2H4", "formula": "H4N2", "covered_by": "Cl*, 6 in the cell, or 5.9 a nm²", "face": "Ru(0001)", "about": "Part of a network of reactions for the thermal atomic layer deposition of Ru on itself. The slab was cut from the crystal at rev-vdW-DF2's lattice (a = 2.711, c = 4.276 Å), and is 6.4 Å thick, with its lowest 50% of atoms held. In rev-vdW-DF2's tests of this slab with Cl, CO and an adatom, a finer k-mesh than the energies' moved an energy of adsorption by up to 0.01 eV (0.5%), a wider cell (where the site was the same) by 0.01 eV (0.6%), and more held layers by 0.07 eV (3.3%), where the percentages are of those energies' mean size.", "method": "Plane-wave PAW DFT in our DFT code. rev-vdW-DF2 made the structures and vibrations, from starts that learned potentials proposed, and r²SCAN+rVV10, optB88-vdW and RPBE are single points on those structures. optB88-vdW is close kin to rev-vdW-DF2, so their agreement shows little. RPBE has no dispersion, so it binds large fragments too weakly, to the slab and to each other. A star marks what is adsorbed. Energies are electronic, with no zero-point energy unless they say so. PET-MAD ran with D3 dispersion. The slab is Ru64, with its lowest 32 atoms held, in a cell of 1.02 nm² by 22.5 Å, with a dipole correction. Its k-mesh is 2×2 shifted for structures and 3×3 shifted for energies, which are extrapolated from a Gaussian smearing of 0.2 eV. Each energy had a search for lower electronic states. rev-vdW-DF2's also tested for a magnet, and the other methods have spin only where it found one. In a bond or a structure the slab's atoms are marked (s) and the layer's (l), and z is from the slab's highest atom under the layer alone. Atoms count as bonded within 1.22 times the sum of their covalent radii plus 0.1 Å, and hollows of different stacking aren't told apart. Wavenumbers are with the slab held still, so by the reduced mass the stretch of a bond to one of its atoms is too low, by up to about half where that atom is much the lighter. The layer is held still too, so the stretch of a heavy atom's bond to one of its light atoms can be several times too low. The layer's copies are spectators, and whatever the equation names is added to them. Every structure has that same count, which stay whole on the slab but are arranged anew, and its energy is taken against the layer alone, as its own search arranged it, which needn't be the lowest way. What is added can squeeze the spectators into the rest of a small cell, which can cost more than on a wide face at this coverage. Only a metal atom that is added, bare or in a complex, may bond to spectators, and not if one of its ligands is their like. Any other bond to one counts as another species, and so as another step. Whether such a layer would form, or last at a process's temperature, isn't tested here.", "the_layer_alone_in_rev-vdW-DF2": {"copies_by_their_bonds": {"Cl to 3 Ru": 4, "Cl to 2 Ru": 2}}, "known_errors": ["Against 9 binding energies of H, O and small molecules on Ru, Rh and Ir, derived from measurements, the mean absolute error was 0.33 eV (29% of the mean size) in rev-vdW-DF2, 0.49 (43%) in r²SCAN+rVV10, 0.33 (29%) in optB88-vdW and 0.29 (25%) in RPBE. In rev-vdW-DF2, all of them were too strong. RPBE's error is mostly that of NH₃ and two alkanes, which it binds too weakly or not at all. In rev-vdW-DF2, 7 differences between them of over 0.2 eV (0.61 on average) were 25% off, and 100% had the right sign. So rev-vdW-DF2 missed our pass mark (0.2 eV and 25%, with differences under 50% off and 85% right in sign). Trends between faces are barely tested. No measured case had a halogen, a precursor or a large ligand, or was on Mo or a compound.", "That check is of clean faces. Among spectators only two values were checked, water's binding among O on Ru and CO's barrier to burning among O on Rh (with 0.44 of a layer, against the measured 0.5), and the mean absolute error was 0.18 eV (20% of the mean size) in rev-vdW-DF2, 0.33 (37%) in r²SCAN+rVV10, 0.18 (21%) in optB88-vdW and 0.27 (30%) in RPBE. These are too few for a pass.", "A lower arrangement may exist. A fragment that is no step's reactant has seldom had such a start.", "Of 161 random states and tops on covered faces, a search twice as long from another seed found one lower by over 0.1 eV for 29 (18%), by 1.12 eV at most, and only a higher one for 25. It found one for 1 of the 2 that had none.", "In 14 random cases with no spin in the narrower cells, VASP's r²SCAN+rVV10 gave the saddles' heights over their two ends within 0.008 eV of this program's on average (1.0% of their mean size), and 0.04 eV at worst."], "search": "The learned potential PET-MAD relaxed 72 starts, and then 32 changes to the lowest. Another learned potential relaxed the lowest again. DFT relaxed 5 of the proposed structures.", "reaction": "N2H4(g) → N2H4*", "its_energy_eV": {"covered": {"rev-vdW-DF2": -1.83, "r²SCAN+rVV10": -2.03, "optB88-vdW": -1.9, "RPBE": -0.89, "range": "1.14 eV, 69% of their mean size (0.20 eV without RPBE)", "signs": "agree"}, "clean": {"rev-vdW-DF2": -1.74, "r²SCAN+rVV10": -1.91, "optB88-vdW": -1.68, "RPBE": -0.78}}, "rise_from_the_clean_face_eV": {"rev-vdW-DF2": -0.09, "r²SCAN+rVV10": -0.12, "optB88-vdW": -0.23, "RPBE": -0.1, "range": "0.14 eV, 104% of their mean size (0.14 eV without RPBE)", "signs": "agree"}, "in_rev-vdW-DF2": {"bonded": "N to 1 Ru (×2)", "bonded_on_the_clean_face": "N to 1 Ru (×2)", "bonds_to_the_slab_Å": {"N1–Ru(s)": [2.17], "N4–Ru(s)": [2.2]}, "own_bonds_Å": {"N1–H2": 1.04, "N1–H3": 1.03, "N1–N4": 1.47, "N4–H5": 1.03, "N4–H6": 1.03}, "bader_charge_e": 0.27, "bader_charges_e": {"N1": -0.7, "H2": 0.44, "H3": 0.4, "N4": -0.69, "H5": 0.41, "H6": 0.4}, "work_function_eV": {"the_layer_alone": 5.26, "with_it": 4.59}, "wavenumbers_cm-1": "158 162 197 343 440 522 597 879 1090 1108 1112 1336 1539 1557 3093 3274 3350 3377", "to_the_nearest_spectators_Å": ["H2–Cl(l) 2.24", "H5–Cl(l) 2.54", "H3–Cl(l) 3.04"], "structure_Å": "N1 0.00 0.00 2.10; H2 -0.39 -0.86 2.53; H3 -0.35 0.82 2.62; N4 1.47 -0.01 2.12; H5 1.80 -0.87 2.60; H6 1.81 0.81 2.63; Ru(s) -0.57 0.02 0.00; Ru(s) 2.07 0.02 0.00; Cl(l) -2.08 -2.33 2.38; Cl(l) 1.67 -3.34 2.05; Cl(l) -3.23 1.55 1.95"}, "run_times": ["a search for a fragment's layers with the learned potential PET-MAD (77 atoms): 969 s on 16 vCPUs (AMD EPYC).", "anneals by molecular dynamics, and relaxations with a learned potential, and not DFT (70 atoms): 92 s on one shared H100.", "relaxations with a learned potential, and not DFT, 2 runs (70 to 76 atoms): 1 s each on one shared H100.", "rev-vdW-DF2 relaxation of a slab in our DFT code, 9 runs (70 to 76 atoms): 33 to 111 s each on 16 vCPUs (AMD EPYC).", "rev-vdW-DF2 single point on a slab in our DFT code, with a search for lower electronic states, 3 runs (70 to 76 atoms): 41 to 335 s each on 16 vCPUs (AMD EPYC, Intel Xeon).", "a search for a fragment's poses with the learned potential PET-MAD (70 atoms): 143 s on 16 vCPUs (AMD EPYC).", "a search for a fragment's poses among spectators with the learned potential PET-MAD (76 atoms): 367 s on 16 vCPUs (Intel Xeon).", "r²SCAN+rVV10 single point on a slab in our DFT code, with a search for lower electronic states, 2 runs (70 to 76 atoms): 159 to 194 s each on 16 vCPUs (AMD EPYC, Intel Xeon).", "optB88-vdW single point on a slab in our DFT code, with a search for lower electronic states, 2 runs (70 to 76 atoms): 42 to 43 s each on 16 vCPUs (AMD EPYC).", "RPBE single point on a slab in our DFT code, with a search for lower electronic states, 2 runs (70 to 76 atoms): 26 to 78 s each on 16 vCPUs (AMD EPYC, Intel Xeon).", "rev-vdW-DF2 force constants of an adsorbate by finite differences in our DFT code (76 atoms): 1,090 s on 16 vCPUs (Intel Xeon)."]}